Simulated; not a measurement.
{"formula": "Li2MnNpO6", "space_group": "P1", "property": "Mössbauer parameters", "of": {"nucleus": "237Np"}, "method": {"name": "r²SCAN", "program": "dft", "known_error": "In our tests its isomer shifts missed 6 measured ones by 6 mm/s on average, of a range of 92."}, "notes": ["The parameters are for atoms at rest. They are calculated with harder PAW data than usual. Velocities are for the γ ray of 59.54 keV. They are calculated without the U, on the structure and in the magnetic order that r²SCAN+U gave. The coupling is eQVzz, for the ground level's tabulated quadrupole moment Q of +3886 mb (Stone, IAEA, INDC(NDS)-0833, 2021).", "The isomer shift is against NpAl₂, from the density at the nucleus by a straight line that is fitted to the measured shifts of 6 sites. So few sites, of which only one is in a metal, make the known error itself unsure. The one of Np(VI) was missed by 16 mm/s when it was left out of the fit. We haven't compared this nucleus's calculated couplings with measured ones.", "Spin–orbit coupling is left out, which can move the gradients at and beside Np. In our tests it moved some heavy elements' by next to nothing, and Bi's in Bi₂Se₃ by over half.", "The gradients are those of the magnetic state, whose order, uneven filling of the orbitals or slight distortion can give a site a gradient or an asymmetry that the structure's symmetry forbids.", "The remaining notes are on the crystal's structure and ground state.", "In our tests on oxides, the gap in r²SCAN with a U missed measured ones by 0.5 eV on average, and was about as often too wide as too narrow.", "With spin–orbit coupling a gap in r²SCAN+U is usually too narrow, so it needn't be nearer the real one than the gap without.", "r²SCAN+U can choose the wrong magnetic order, or give one to a crystal that really has none."], "caution": "The crystal's structure or ground state is in some doubt; see the notes after the results.", "structure": {"cell": {"a": 5.122, "b": 5.16, "c": 5.461, "alpha": 61.96, "beta": 89.32, "gamma": 62.82}, "sites": [["Li", "1a", 0, 0, 0], ["Li", "1a", 0.4229, 0.0409, 0.479], ["Mn", "1a", 0.2423, 0.4514, 0.8489], ["Np", "1a", 0.7415, 0.4521, 0.351], ["O", "1a", 0.0323, 0.2879, 0.1205], ["O", "1a", 0.1235, 0.3019, 0.634], ["O", "1a", 0.361, 0.5626, 0.0995], ["O", "1a", 0.4828, 0.5877, 0.608], ["O", "1a", 0.6639, 0.9047, 0.1327], ["O", "1a", 0.8216, 0.9996, 0.5919]], "relaxed_in": "r²SCAN+U (U = 1.7 eV on Mn and 1 eV on Np)", "starting_structure": "a calculated one from the Alexandria database"}, "values": {"sites": {"Np": {"isomer_shift_mm_per_s": -81, "quadrupole_coupling_mm_per_s": null}}}, "ground_state": {"method": "r²SCAN+U", "program": "dft", "energy_above_hull_meV_per_atom": 141, "magnetic_order": "ferromagnetic"}, "notes_on_the_results": {"notes": ["At Np the calculation gives a quadrupole coupling eQVzz of +127.39 mm/s, from Vzz = +65.1 towards a neighbouring O and η = 0.07, with Vzz in 10²¹ V/m².", "No quadrupole coupling is given as a value, since the f shell may be partly filled, and this calculation can't be relied on for which of its orbitals are filled.", "No hyperfine field is given, since at Np it usually comes mostly from the 5f electrons' orbital moment, which needs spin–orbit coupling.", "The remaining notes are on the crystal's structure and ground state.", "The electrons with a U may settle in several states, and this is the lowest that a search found in this cell."]}, "run_times": {"this_property": ["r²SCAN single point (10 atoms, 100 k-points, spin-polarised): 53 s on 4 vCPUs (Intel Xeon).", "r²SCAN single point (10 atoms, 392 k-points, spin-polarised): 65 s on 16 vCPUs (Intel Xeon).", "r²SCAN single point with electric field gradients (10 atoms, 392 k-points, spin-polarised, 800 eV cutoff): 98 s on 16 vCPUs (Intel Xeon).", "Together these used 47 vCPU-minutes."]}}